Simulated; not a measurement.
{"formula": "Ti3O5(OH)2", "space_group": "C2/m", "property": "each d shell's own U and V, and the gap and moments with them", "method": {"name": "linear response for U and V, starting from the crystal as relaxed in r²SCAN+rVV10", "program": "dft", "settings": {"element": "Ti"}, "run_in": "PBEsol+U+V", "as_run": ["The DFT code calculated U and V by linear response in PBEsol, without spin and with no atom moved, and repeated that until they were self-consistent."], "by_quantity": ["band gap: PBEsol with its own U and V"], "in_general": "U, the repulsion within a d shell, and V, that with the ligands' p shells, come from their occupations' response to shifted levels, self-consistently in PBEsol, on the ground state's structure and magnetic order. A U belongs to its functional and orbitals, here the 2+ ions'. Gaps missed measured ones by 0.7 eV on average. A 3d oxide's valence top can be falsely O p, as in LiCoO₂. The DFT code calculates the states, their responses and each U and V. Our own scripts take means, gaps and orbitals' shares from its outputs, and the middle of any V that it gives only as a range.", "caveats": ["U and V are calculated, but the orbitals on which they act were chosen here partly for giving gaps nearer to some measured ones, perhaps including this crystal's."]}, "notes": ["The DFT code calculated U and V by linear response in PBEsol, without spin and with no atom moved, and repeated that until they were self-consistent."], "values": {"mean_U_by_linear_response_in_eV": 6.03, "mean_V_to_the_ligands_by_linear_response_in_eV": 1.24, "band_gap_by_PBEsol+U+V_in_eV": 4.45, "largest_moment_of_an_atom_by_PBEsol+U+V_in_μB": 0, "d_share_of_the_valence-band_top_by_PBEsol+U+V_in_%": 5}, "structure": {"cell": {"a": 15.793, "b": 3.724, "c": 9.412, "beta": 98.29}, "sites": [["Ti", "4i", 0.1229, 0, 0.349], ["Ti", "4i", 0.1736, 0, 0.0172], ["Ti", "4i", 0.2286, 0, 0.7162], ["O", "4i", 0.0131, 0, 0.3581], ["O", "4i", 0.0779, 0, 0.1165], ["O", "4i", 0.133, 0, 0.8322], ["O", "4i", 0.1695, 0, 0.545], ["O", "4i", 0.2393, 0, 0.244], ["O", "4i", 0.2936, 0, 0.9545], ["O", "4i", 0.3467, 0, 0.6699], ["H", "4i", 0.0163, 0, 0.104], ["H", "4i", 0.044, 0, 0.6983]], "relaxed_in": "r²SCAN+rVV10", "starting_structure": "a calculated one from the Materials Project"}, "notes_on_the_results": {"notes": ["U: Ti1 6.13, Ti2 5.94 and Ti3 6.02 eV. V: Ti–O 1.34 to 1.45 eV at 1.74 Å and 0.83 eV at 2.33 Å, with 0.90 to 1.56 eV at lengths between.", "Raising the d levels of one Ti atom drives electrons out of its shell at 0.333 per eV with the potential held, and at 0.120 once the other electrons have responded, on average over the Ti atoms. U is roughly the difference of those two rates' reciprocals.", "Occupations of the natural d orbitals, out of 1: Ti1, 1.98 electrons, 0.27, 0.24, 0.19, 0.17, 0.13 of each spin; Ti2, 1.99 electrons, 0.29, 0.25, 0.18, 0.14 × 2 of each spin; Ti3, 2.00 electrons, 0.27, 0.26, 0.18 × 2, 0.11 of each spin.", "Band gap: U and V give 4.45 eV, the same U alone gives 3.80 eV, and plain PBEsol gives 3.14 eV.", "Within 0.3 eV of the k-mesh's band edges, the valence band is 93% O p and 5% Ti d, and the conduction band 91% Ti d and 6% O p. Here d is counted on the 2+ ions' orbitals."]}, "run_times": {"this_calculation": ["PBEsol+U+V self-consistent Hubbard parameters by DFPT with ground states and bands (24 atoms, 10 k-points, 10-point q-mesh): 10 min on 16 vCPUs (AMD EPYC)."]}}